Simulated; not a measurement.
{"formula": "MoRhIr2", "space_group": "Amm2", "property": "optical response and colour of a metal", "method": {"name": "r²SCAN", "program": "dft", "known_error": "In our tests on 21 metals, its reflectance near 633 nm missed the measured one by 4 percentage points in the median, but by 19 to 28 in copper, TiN and AuAl₂, and in an earlier test by 38 in VN."}, "notes": ["The spectrum is that of independent particles, without local fields or spin–orbit coupling. The free electrons' damping isn't calculated, but taken as 0.1 eV. The transitions between bands are smeared by 0.1 eV, and their lifetimes, which would smooth peaks and dips, are left out.", "A reflectance is a flat surface's at normal incidence, and the colour is that of its mirror reflection in daylight. They and ε are means over polarisations. The film is free-standing and has that mean ε, and the sunlight is AM1.5G. The sphere is far smaller than the wavelength, and a value for a range is a mean over photon energy.", "The lowest plasmon is taken as the first energy at which ε₁ rises through zero with an ε₂ under 2, or under 5 if that zero is sharp."], "values": {"unscreened_plasma_energy_of_free_electrons_eV": 4.95, "least_unscreened_plasma_energy_over_polarisations_eV": 4.71, "polarisation_of_plasmon_and_onset": "none, as they are those of the mean ε", "lowest_plasmon_eV": null, "interband_onset_eV": null, "reflectance_percent": {"450 nm": 66, "550 nm": 64, "633 nm": 63, "650 nm": 62}, "permittivity_at_633_nm": {"ε1": 12, "ε2": 46}, "interband_ε2": {"0.5 eV": 76, "0.75 eV": 64, "1 eV": 48, "1.25 eV": 41, "1.5 eV": 41, "2 eV": 46, "3 eV": 41, "5 eV": 10}, "colour_CIELAB": {"L*": 84, "a*": 0, "b*": -2, "C*": 2}, "sunlight_absorbed_by_an_opaque_piece_percent": 35, "daylight_through_a_10_nm_film_percent": 8, "width_of_hyperbolic_range_eV": 0.0, "absorption_of_a_small_sphere_in_water_um2_per_um3": {"400 to 700 nm": 5.7, "700 to 1350 nm": 3.0}, "mean_interband_ε2_from_800_to_2500_nm": 52}, "structure": {"cell": {"a": 4.373, "b": 5.483, "c": 9.512}, "sites": [["Mo", "2a", 0, 0, 0], ["Mo", "2b", 0.5, 0, 0.3346], ["Rh", "4d", 0, 0.2492, 0.2508], ["Ir", "2a", 0, 0, 0.5016], ["Ir", "2b", 0.5, 0, 0.8342], ["Ir", "4e", 0.5, 0.249, 0.5855]], "relaxed_in": "r²SCAN", "starting_structure": "a calculated one from the Open Quantum Materials Database"}, "ground_state": {"method": "r²SCAN", "program": "dft", "energy_above_hull_meV_per_atom": 0, "magnetic_order": "none"}, "notes_on_the_results": {"notes": ["The free electrons' plasma energy is 4.95 eV (4.7 along a, 5.2 along b and 4.9 along c). The mean ε₁ first rises through zero at 1.03 eV, but with an ε₂ of 49 that is too damped to count as a plasmon. The mean ε has no plasmon up to 24 eV.", "The mean ε₂ of the transitions between bands is already over 1 at 0.3 eV, the lowest energy that is looked at, so no onset is given.", "At 633 nm, depending on the polarisation, it reflects 69% along a, 59% along b and 59% along c, a contrast of 10 points.", "The absorption of a small sphere of it in water has no strong, clear peak between 0.5 and 5 eV, but rises to 35 μm² per μm³ by 5 eV. The sphere's plasmon needs ε₁ near −3.5 and a small ε₂.", "From 2.08 eV to 3.00 eV, ε₁ is negative for one polarisation and positive for another, and that is the widest of several such stretches. But to count as hyperbolic it has to be larger in size than ε₂ in both, and no such range is 0.05 eV wide. Within that stretch it comes nearest at 2.61 eV, where ε is −11 + 44i along a, 7.7 + 40i along b and 9.7 + 41i along c."]}, "run_times": {"this_property": ["r²SCAN single point with independent-particle optics (8 atoms, 576 k-points, 288-point k-mesh for the optics, 143 bands, k·p interpolation between the k-points): 1.8 min on 4 vCPUs (AMD EPYC)."]}}